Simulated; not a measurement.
{"formula": "Ni2Si", "space_group": "Pnma", "property": "the elastic constants, and the bulk, shear and Young's moduli, in a hybrid", "method": {"name": "small strains in a hybrid, starting from the crystal as relaxed in HSEsol", "program": "dft", "run_in": "HSEsol", "as_run": ["The DFT code strained the relaxed crystal in HSEsol. Its stresses are corrected for a coarse k-mesh by runs of r²SCAN. r²SCAN has next to no gap there, so that correction is rough."], "by_quantity": ["bulk modulus: HSEsol, Hill's mean"], "in_general": "The crystal is strained slightly along each independent direction, in the hybrid that relaxed it and its own magnetic order. Each cell's atoms are relaxed on a coarse k-mesh, and r²SCAN's change of stress on a fine one corrects for that, except in a magnetic or correlated insulator, or where a strain nearly closes r²SCAN's gap. The moduli are Hill's means at 0 K. The DFT code relaxes the crystal and each strained cell's atoms, and gives the stresses. Our own scripts combine them and fit the constants."}, "caution": "Some of these results are doubtful; see the notes after them.", "values": {"bulk_modulus_in_GPa": 217, "shear_modulus_in_GPa": 71, "Young's_modulus_in_GPa": 193}, "structure": {"cell": {"a": 5.015, "b": 3.619, "c": 6.886}, "sites": [["Ni", "4c", 0.0406, 0.25, 0.1984], ["Ni", "4c", 0.1644, 0.25, 0.5615], ["Si", "4c", 0.2192, 0.25, 0.8842]], "relaxed_in": "HSEsol", "starting_structure": "a measured one from the Crystallography Open Database"}, "notes_on_the_results": {"notes": ["The DFT code strained the relaxed crystal in HSEsol. Its stresses are corrected for a coarse k-mesh by runs of r²SCAN. r²SCAN has next to no gap there, so that correction is rough.", "Elastic constants in GPa (atoms relaxed under strains of about 2%, x along a and y in the plane of a and b): C₁₁ = 206, C₁₂ = 201, C₁₃ = 171, C₂₂ = 383, C₂₃ = 181, C₃₃ = 397, C₄₄ = 70.7, C₅₅ = 74.9, C₆₆ = 100.", "A polycrystal, by Hill's mean: bulk modulus 217 GPa, shear modulus 71.4 GPa, Young's modulus 193 GPa, Poisson's ratio 0.35.", "With 108 k-points on the coarse mesh in place of 90, the bulk and shear moduli are 221 and 76.1 GPa, and single strains' stiffnesses move by up to 33%.", "Held at the hybrid's lattice and not its own, and with its atoms relaxed, r²SCAN gives a bulk modulus of 231 GPa and a shear modulus of 76.9 GPa."], "on_the_method": {"caveats": ["With 108 k-points on the coarse mesh in place of 90, the bulk and shear moduli are 221 and 76.1 GPa, and single strains' stiffnesses move by up to 33%."]}}, "run_times": {"this_calculation": ["r²SCAN relaxation in a fixed cell for the elastic constants, 7 runs (12 atoms, 1,728 k-points): from 76 s to 5.5 min (both of those: 5 steps) on 16 vCPUs, summing to 26 min.", "HSEsol relaxation in a fixed cell for the elastic constants, 6 runs (12 atoms, 90 k-points): from 2.8 min (6 steps) to 6.6 min (5 steps) on 16 vCPUs, summing to 27 min.", "r²SCAN single point for the elastic constants, 12 runs (12 atoms): from 7 s (90 k-points) to 14 s (108 k-points) on 4 vCPUs (AMD EPYC), summing to 2.1 min.", "r²SCAN single point for the elastic constants, 6 runs (12 atoms, 1,728 k-points): 28 to 97 s each on 16 vCPUs, summing to 4.6 min.", "HSEsol single point for the elastic constants, 6 runs (12 atoms, 108 k-points): 55 s to 2.5 min each on 16 vCPUs, summing to 10 min.", "Together these used 18 vCPU-hours."]}}